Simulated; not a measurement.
{"formula": "KCaBr3", "space_group": "Cmcm", "property": "orbital make-up of the electronic states", "method": {"name": "r²SCAN+rVV10, with Löwdin's projections of the states", "program": "our DFT code", "known_error": "In our tests on 61 crystals, our DFT code and VASP agreed within 0.05 eV on a centre and 1 point on a share nine times in ten, but another choice of orbitals often changes a share by 10 to 60% of itself, and typically moves a centre by 0.1 eV, or by 0.3 for an early metal's d and 0.7 for a metal's p."}, "notes": ["Our DFT code projects the states on free atoms' orbitals, made orthogonal by Löwdin's method, and our own script averages over energy, so counts and shares are approximate.", "A shell's centre is the mean energy of the middle 80% of its filled states, over all its element's atoms, and its marks are the means around their 10% and 90% points. Its count includes its share of the bonds, so a formally empty shell has one too.", "Energies are from the valence-band top, and states are counted down to −17 eV. A shell may have gaps between its marks, so its centre is a mean and needn't be a level. Weight in a distant band can pull a mark far out, and the centre too.", "The shares of the highest filled and the lowest empty state are means over any states that are degenerate with them. Those within 0.3 eV can differ, since a flatter band nearby can outweigh that state.", "The rest of the states lies in shells that aren't named, such as most elements' outer s, or in no orbital, as between the atoms. Most metals' empty p shells aren't projected on, so their neighbours' counts and shares take in part of that weight.", "The empty d shell of Ca is projected on for the shares, and not for the counts.", "The d shell of Ca is wide enough to take in part of the neighbours' states, so its weight in the filled states can be too high.", "These states are calculated without spin–orbit coupling, which would split Br 4p.", "The remaining notes are on the crystal's structure and ground state.", "The gap of a halide in r²SCAN+rVV10 is typically 25 to 35% too narrow, by our tests."], "caution": "The crystal's structure or ground state is in some doubt; see the notes after the results.", "values": {"filled_shells": {"K 3p": {"electrons_per_atom": 6.0, "centre_eV": -11.76, "lower_mark_eV": -11.8, "upper_mark_eV": -11.7}, "Br 4p": {"electrons_per_atom": 5.8, "centre_eV": -1.08, "lower_mark_eV": -2.0, "upper_mark_eV": -0.3}}, "shares_within_0.3_eV_of_the_valence_band_top_percent": {"Br 4p": 98, "Ca 3d": 1, "the rest": 1}, "shares_within_0.3_eV_of_the_conduction_band_bottom_percent": {"Ca 3d": 73, "Br 4p": 2, "the rest": 25}, "shares_of_the_highest_filled_state_percent": {"Br 4p": 99, "the rest": 1}, "shares_of_the_lowest_empty_state_percent": {"Ca 3d": 73, "Br 4p": 1, "the rest": 26}}, "structure": {"cell": {"a": 4.228, "b": 13.884, "c": 10.694}, "sites": [["K", "4c", 0, 0.252, 0.25], ["Ca", "4a", 0, 0, 0], ["Br", "4c", 0, 0.9287, 0.25], ["Br", "8f", 0, 0.3633, 0.5564]], "relaxed_in": "r²SCAN+rVV10", "starting_structure": "a calculated one from the Materials Project"}, "ground_state": {"method": "r²SCAN+rVV10", "program": "our DFT code", "energy_above_hull_meV_per_atom": 0, "magnetic_order": "none"}, "notes_on_the_results": {"notes": ["The highest energy at which K 3p holds most of the states is −11.66 eV, and the next band begins 9.20 eV above that.", "The remaining notes are on the crystal's structure and ground state.", "Only estimates put some other structures of this formula higher, so one may still be lower. They rest partly on a stored DFT result in our DFT code's r²SCAN, shifted by a fit to the scale of our DFT code's r²SCAN+rVV10, and partly on a structure that a learned potential relaxed, and DFT didn't."]}, "run_times": {"this_property": ["Our DFT code, r²SCAN+rVV10 single point with density of states, 2 runs (10 atoms, 108 k-points, 1,176-point k-mesh for the density of states): 16 to 33 s each on 16 vCPUs.", "Of these, the runs added for the analysis of the shells (methods run: r²SCAN+rVV10) used 8.8 vCPU-minutes.", "Of these, the runs added for the analysis of the band edges (methods run: r²SCAN+rVV10) used 4.3 vCPU-minutes.", "A calculation may also rest on runs that weren't added for it."]}}